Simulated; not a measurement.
{"formula": "AgTe2Se", "space_group": "I4mm", "property": "orbital make-up of the electronic states", "method": {"name": "r²SCAN+rVV10, with Löwdin's projections of the states", "program": "our DFT code", "known_error": "In our tests on 61 crystals, our DFT code and VASP agreed within 0.05 eV on a centre and 1 point on a share nine times in ten, but another choice of orbitals often changes a share by 10 to 60% of itself, and typically moves a centre by 0.1 eV, or by 0.3 for an early metal's d and 0.7 for a metal's p."}, "notes": ["Our DFT code projects the states on free atoms' orbitals, made orthogonal by Löwdin's method, and our own script averages over energy, so counts and shares are approximate.", "A shell's centre is the mean energy of the middle 80% of its filled states, over all its element's atoms, and its marks are the means around their 10% and 90% points. Its count includes its share of the bonds, so a formally empty shell has one too.", "Energies are from the Fermi level, and states are counted down to −12 eV, or −17 for Te 5s, Te 5p and Se 4p. A shell may have gaps between its marks, so its centre is a mean and needn't be a level. Weight in a distant band can pull a mark far out, and the centre too.", "Densities of states are of both spins, and are converged to about 5%, except beside narrow peaks and in dips. Those at the Fermi level are averaged over about 0.1 eV, so beside a steep edge they take in its tail.", "The rest of the states lies in shells that aren't named, such as most elements' outer s, or in no orbital, as between the atoms. Most metals' empty p shells aren't projected on, so their neighbours' counts and shares take in part of that weight.", "These states are calculated without spin–orbit coupling, which would split Se 4p and Te 5p."], "structure": {"cell": {"a": 4.188, "c": 11.712}, "sites": [["Ag", "2a", 0, 0, 0], ["Te", "2a", 0, 0, 0.2553], ["Te", "2a", 0, 0, 0.5021], ["Se", "2a", 0, 0, 0.7562]], "relaxed_in": "r²SCAN+rVV10", "starting_structure": "a calculated one from the Alexandria database"}, "values": {"filled_shells": {"Ag 4d": {"electrons_per_atom": 9.8, "centre_eV": -4.49, "lower_mark_eV": -5.4, "upper_mark_eV": -3.3}, "Te 5s": {"electrons_per_atom": 1.9, "centre_eV": -11.62, "lower_mark_eV": -13.5, "upper_mark_eV": -6.8}, "Te 5p": {"electrons_per_atom": 4.1, "centre_eV": -3.49, "lower_mark_eV": -6.6, "upper_mark_eV": -0.9}, "Se 4p": {"electrons_per_atom": 4.3, "centre_eV": -3.67, "lower_mark_eV": -6.8, "upper_mark_eV": -1.1}}, "states_at_the_fermi_level_per_eV_per_atom": 0.28, "mean_states_per_eV_per_atom_in_ranges_from_the_fermi_level": {"−1.5 to 0 eV": 0.47, "−0.3 to 0 eV": 0.29, "0 to 0.3 eV": 0.36, "0 to 1.5 eV": 0.42}, "shares_at_the_fermi_level_percent": {"Te 5p": 56, "Se 4p": 28, "Ag 4d": 5, "Te 5s": 2, "the rest": 9}, "states_at_the_fermi_level_per_eV_per_atom_of_its_element": {"Ag 4d": 0.056, "Te 5s": 0.013, "Te 5p": 0.31, "Se 4p": 0.31}}, "ground_state": {"method": "r²SCAN+rVV10", "program": "our DFT code", "energy_above_hull_meV_per_atom": 39, "magnetic_order": "none"}, "notes_on_the_results": {"notes": ["Within 1.5 eV of the Fermi level the density of states, per eV and atom and averaged over about 0.1 eV, is highest (0.72) at the lower end of that range. Within 1.5 eV of the Fermi level it is lowest (0.27) at −0.05 eV."]}, "run_times": {"this_property": ["Our DFT code, r²SCAN+rVV10 single point with density of states (4 atoms, 9×9×9 k-mesh, 17×17×17 k-mesh for the density of states): 20 s on 16 vCPUs (AMD EPYC)."]}}